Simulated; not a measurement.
{"formula": "K3PtF7", "space_group": "P4/mbm", "property": "orbital make-up of the electronic states", "method": {"name": "r²SCAN, with Löwdin's projections of the states", "program": "our DFT code", "known_error": "In our tests on 61 crystals, our DFT code and VASP agreed within 0.05 eV on a centre and 1 point on a share nine times in ten, but another choice of orbitals often changes a share by 10 to 60% of itself, and typically moves a centre by 0.1 eV, or by 0.3 for an early metal's d and 0.7 for a metal's p."}, "notes": ["Our DFT code projects the states on free atoms' orbitals, made orthogonal by Löwdin's method, and our own script averages over energy, so counts and shares are approximate.", "A shell's centre is the mean energy of the middle 80% of its filled states, over all its element's atoms, and its marks are the means around their 10% and 90% points. Its count includes its share of the bonds, so a formally empty shell has one too.", "What a shell has below the lowest energy that is counted, as in the 2s bands of N, O and F, is left out, so its count can be short.", "Energies are from the valence-band top, and states are counted down to −12 eV, or −17 for K 3p. A shell may have gaps between its marks, so its centre is a mean and needn't be a level. Weight in a distant band can pull a mark far out, and the centre too.", "The shares of the highest filled and the lowest empty state are means over any states that are degenerate with them. Those within 0.3 eV can differ, since a flatter band nearby can outweigh that state.", "The rest of the states lies in shells that aren't named, such as most elements' outer s, or in no orbital, as between the atoms. Most metals' empty p shells aren't projected on, so their neighbours' counts and shares take in part of that weight.", "These states are calculated without spin–orbit coupling, which would split Pt 5d.", "The remaining notes are on the crystal's structure and ground state.", "In our tests on compounds of Rh, Ir, Pd, Pt or Au with oxygen or a halogen, the gap in r²SCAN was typically 30 to 50% narrower than HSE06's, which may itself be too wide.", "With spin–orbit coupling a gap in r²SCAN is usually too narrow, so it needn't be nearer the real one than the gap without."], "structure": {"cell": {"a": 7.841, "c": 5.754}, "sites": [["K", "2a", 0, 0, 0], ["K", "4h", 0.1866, 0.6866, 0.5], ["Pt", "2d", 0, 0.5, 0], ["F", "2b", 0, 0, 0.5], ["F", "4g", 0.1749, 0.6749, 0], ["F", "8k", 0.3824, 0.8824, 0.2493]], "relaxed_in": "r²SCAN", "starting_structure": "a calculated one from the Alexandria database"}, "values": {"filled_shells": {"K 3p": {"electrons_per_atom": 6.0, "centre_eV": -10.72, "lower_mark_eV": -11.2, "upper_mark_eV": -10.4}, "Pt 5d": {"electrons_per_atom": 7.4, "centre_eV": -3.24, "lower_mark_eV": -6.3, "upper_mark_eV": -0.2}, "F 2p": {"electrons_per_atom": 5.6, "centre_eV": -2.89, "lower_mark_eV": -5.7, "upper_mark_eV": -0.2}}, "shares_within_0.3_eV_of_the_valence_band_top_percent": {"F 2p": 74, "Pt 5d": 24, "the rest": 2}, "shares_within_0.3_eV_of_the_conduction_band_bottom_percent": {"Pt 5d": 55, "F 2p": 40, "the rest": 5}, "shares_of_the_highest_filled_state_percent": {"F 2p": 89, "Pt 5d": 10, "the rest": 1}, "shares_of_the_lowest_empty_state_percent": {"Pt 5d": 56, "F 2p": 38, "the rest": 6}}, "ground_state": {"method": "r²SCAN", "program": "our DFT code", "energy_above_hull_meV_per_atom": 22, "magnetic_order": "none"}, "notes_on_the_results": {"notes": ["The highest energy at which K 3p holds most of the states is −10.38 eV, and the next band begins 3.90 eV above that."]}, "run_times": {"this_property": ["Our DFT code, r²SCAN single point with density of states (22 atoms, 80 k-points, 490-point k-mesh for the density of states): 28 s on 16 vCPUs (Intel Xeon)."]}}